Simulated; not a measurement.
{"formula": "Cs3Mo2I9", "space_group": "P6_3/mmc", "property": "effective masses", "method": {"name": "r²SCAN+U+rVV10 without spin–orbit coupling or phonons, as the bare bands' conductivity masses, averaged over each edge's carriers at 300 K", "program": "The DFT code and BoltzTraP2 26.3.1", "known_error": "We have no test on magnets, whose masses depend strongly on the functional and the U."}, "notes": ["A carrier's mass is the harmonic mean over directions.", "The distance to the next band is the least at one k-point, among the states within 0.1 eV of the edge.", "The masses are averaged over magnetic domains.", "Spin–orbit coupling on its heavy atoms can change the masses markedly.", "The moments are held in their order, which a real crystal may have lost at 300 K. Another order, even of nearly the same energy, can halve or double a heavy mass.", "These masses can depend strongly on the U, and with the same U two codes differed by a quarter in one of our tests. Real carriers in such a crystal may hop as small polarons, which are left out.", "The remaining notes are on the crystal's structure and ground state.", "r²SCAN+U+rVV10 can choose the wrong magnetic order, or give one to a crystal that really has none."], "caution": "Some of these results are doubtful; see the notes after them.", "structure": {"cell": {"a": 8.124, "c": 20.361}, "sites": [["Cs", "2b", 0, 0, 0.25], ["Cs", "4f", "1/3", "2/3", 0.0709], ["Mo", "4f", "1/3", "2/3", 0.663], ["I", "6h", 0.5035, 0.007, 0.25], ["I", "12k", 0.169, 0.338, 0.5872]], "relaxed_in": "r²SCAN+U+rVV10 (U = 2.7 eV on Mo)", "starting_structure": "a measured one from the Crystallography Open Database"}, "values": {"electron_mass_mₑ": 1.9, "electron_masses_by_direction_mₑ": {"in the ab plane": 1.3, "along c": 20}, "electron_density_of_states_mass_mₑ": 2.8, "effective_density_of_conduction_states_at_300_K_per_cm3": 1.2e+20, "distance_to_the_next_conduction_band_of_its_spin_eV": 0.0, "hole_mass_mₑ": 2.4, "hole_masses_by_direction_mₑ": {"in the ab plane": 2.0, "along c": 3.8}, "hole_density_of_states_mass_mₑ": 2.0, "effective_density_of_valence_states_at_300_K_per_cm3": 7.2e+19, "distance_to_the_next_valence_band_of_its_spin_eV": 0.0}, "ground_state": {"method": "r²SCAN+U+rVV10", "program": "dft", "energy_above_hull_meV_per_atom": 0, "magnetic_order": "antiferromagnetic"}, "notes_on_the_results": {"notes": ["Two bands of one spin meet at the conduction bottom, to within 5 meV.", "HSE06 puts a band edge in another valley, so the masses may differ from these.", "The magnetic cell is twice as large as the crystal's primitive cell. That folds the bands, so the next band can be the same one, brought from another wavevector.", "The remaining notes are on the crystal's structure and ground state.", "A U works against bonds between atoms of Mo or W, and favours moments in their place. In this crystal, atoms of Mo or W have moments, and their polyhedra share edges or faces. Not all such neighbours really bond. But if these do, their moments, their couplings and the gap may be false, and a form with shorter bonds may be more stable.", "The ground state's band edges weren't searched for again with spin–orbit coupling, so its gap with that may be too wide.", "The gap in r²SCAN+U+rVV10 may be too narrow, but a U on Mo or W can also open a gap in a crystal that is really a metal."]}, "run_times": {"this_property": ["r²SCAN+U+rVV10 single point with band energies, 9 runs (56 atoms, 24 k-points, spin-polarised): from 2.6 min (bands at 12 k-points) to 25 min (bands at 160 k-points) on 16 vCPUs (AMD EPYC), summing to 1.9 h.", "BoltzTraP2, band interpolation and Boltzmann transport (56 atoms, 60 bands, 337 irreducible k-points): 10 s on 4 vCPUs (AMD EPYC).", "Together these used 31 vCPU-hours."]}}